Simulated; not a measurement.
{"formula": "TaRu3Si2", "space_group": "P4/mmm", "property": "relaxed structure and formation energy", "method": {"name": "r²SCAN", "program": "dft", "known_error": "On alloys and other crystals with few anions or none in our tests, it missed measured formation enthalpies by 0.05 eV per atom and volumes by 1.5% on average. Its competing phases and elements may have used one too. Put on one zero, their energies agreed within 0.13 meV per atom in nine of ten, but about one magnetic run in fifty ended in another state."}, "notes": ["A learned potential took the relaxation's first steps, and DFT finished it. No distortion of lower symmetry was looked for, except any that an order of spins or orbitals brings, so the crystal may be unstable against one.", "The values with spin–orbit coupling rest on a further run, with no atom moved. All the others leave it out.", "The hull is built from a list of measured and predicted phases of these elements, in the same method. Most of those were relaxed by a learned potential and then loosely by DFT, which in a few left the potential's cell as it was.", "In our tests the cohesive energies of 22 transition metals missed by 0.4 eV per atom on average, and a compound carries its elements' errors in proportion.", "The states at the Fermi level are averaged over about 0.1 eV.", "A label such as Ru1 counts that element's sites, in the structure's order.", "The formation energy is relative to bcc Ta, hcp Ru and diamond Si.", "Our list of phases has no other structure of this formula, so none was compared."], "structure": {"cell": {"a": 2.918, "c": 9.458}, "sites": [["Ta", "1a", 0, 0, 0], ["Ru", "1d", 0.5, 0.5, 0.5], ["Ru", "2h", 0.5, 0.5, 0.1968], ["Si", "2g", 0, 0, 0.3418]], "relaxed_in": "r²SCAN", "before_relaxation": {"source": "a calculated one from the Alexandria database", "space_group": "P4/mmm", "cell": {"a": 2.946, "c": 9.497}, "sites": [["Ta", "1a", 0, 0, 0], ["Ru", "1d", 0.5, 0.5, 0.5], ["Ru", "2h", 0.5, 0.5, 0.1957], ["Si", "2g", 0, 0, 0.3419]]}}, "values": {"formation_energy_eV_per_atom": -0.585, "energy_above_hull_meV_per_atom": 36, "cohesive_energy_eV_per_atom": 6.61, "band_gap_eV": 0.0, "states_at_fermi_level_per_eV_per_atom": 0.55, "unenhanced_sommerfeld_coefficient_mJ_per_K2_per_mol_of_atoms": 1.29, "density_g_per_cm3": 11.14, "volume_Å3_per_atom": 13.42, "magnetic_order": "none", "formation_energy_with_spin_orbit_eV_per_atom": -0.584, "band_gap_with_spin_orbit_eV": 0.0, "states_at_fermi_level_with_spin_orbit_per_eV_per_atom": 0.55, "dimensions_of_bonding": 3, "is_polar": false, "nearest_neighbours_Å": {"Ru–Si": 2.48, "Ta–Ru": 2.78}, "neighbours": {"Ta": "8 Ru at 2.78 Å and 4 Ta at 2.92 Å", "Ru1": "8 Si at 2.55 Å and 6 Ru (2 at 2.87 and 4 at 2.92 Å)", "Ru2": "4 Si at 2.48 Å, 4 Ta at 2.78 Å and 5 Ru (1 at 2.87 and 4 at 2.92 Å)", "Si": "8 Ru (4 at 2.48 and 4 at 2.55 Å) and 5 Si (4 at 2.92 and 1 at 2.99 Å)"}, "shortest_distances_of_other_pairs_Å": {"Ta–Si": 3.23}, "lowest_mixture_of_other_formulas": [{"formula": "RuSi", "space_group": "P2_13", "share_of_atoms": 0.417, "formation_energy_eV_per_atom": -0.66, "structure_is_from": "the Materials Project"}, {"formula": "Ta2Ru5Si", "space_group": "Pbam", "share_of_atoms": 0.333, "formation_energy_eV_per_atom": -0.505, "structure_is_by_analogy": true}, {"formula": "TaRuSi", "space_group": "Pnma", "share_of_atoms": 0.25, "formation_energy_eV_per_atom": -0.709, "structure_is_by_analogy": true}], "energy_above_that_mixture_meV_per_atom": 36}, "notes_on_the_results": {"notes": ["The relaxed crystal is itself among the listed phases, one from Alexandria.", "No lower state came from starting with parallel or opposed spins."]}, "run_times": {"relaxation_and_ground_state": ["The learned potential PET-MAD, first guess at the structure, which DFT may not use (6 atoms): 15 s on 4 vCPUs (AMD EPYC).", "r²SCAN single point, 11 runs: from 6 s (6 atoms, 392 k-points, light settings) to 24 s (12 atoms, 200 k-points, spin-polarised, light settings) on 4 vCPUs (AMD EPYC), summing to 2.1 min.", "r²SCAN relaxation (6 atoms, 486 k-points, 8 steps): 13 s on 4 vCPUs (AMD EPYC).", "r²SCAN relaxation (6 atoms, 1,152 k-points, 3 steps): 8 s on 16 vCPUs (AMD EPYC).", "r²SCAN single point with band energies (6 atoms, 588 k-points, bands at 247 k-points): 14 s on 4 vCPUs (AMD EPYC).", "r²SCAN single point with density of states (6 atoms, 294 k-points, 2,352-point k-mesh for the density of states): 12 s on 4 vCPUs (AMD EPYC).", "r²SCAN+SOC single point with density of states (6 atoms, 294 k-points, 2,352-point k-mesh for the density of states): 12 s on 16 vCPUs (AMD EPYC).", "Together these used 17 vCPU-minutes."]}}